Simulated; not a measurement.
{"formula": "Gd(SeO3)Cl", "space_group": "Pnma", "property": "band gap and magnetic moments under pressure", "method": {"name": "r²SCAN, from cells of slightly less and more volume with the shape and atoms relaxed, at 0 K", "program": "dft", "known_error": "In our tests of r²SCAN on nine mostly stiff crystals without moments, the gap's dE/d ln V was on average 1.0 eV from the measured one and its dE/dP 7 meV per GPa, though a soft crystal's error per GPa can be many times that, and those tests say nothing of a magnet's slopes."}, "notes": ["The remaining notes are on the crystal's structure and ground state.", "The gap in r²SCAN is typically 20 to 30% too narrow, by our tests.", "r²SCAN can choose the wrong magnetic order, or give one to a crystal that really has none."], "caution": "The crystal's structure or ground state is in some doubt; see the notes after the results.", "values": {"gap_slope_with_pressure_meV_per_GPa": 36.4, "gap_slope_with_log_volume_eV": -1.14, "least_direct_gap_slope_with_log_volume_eV": -1.11, "log_moment_slope_with_log_volume": 0.01, "hydrostatic_bulk_modulus_GPa": 31.2}, "structure": {"cell": {"a": 7.345, "b": 7.043, "c": 8.9}, "sites": [["Gd", "4c", 0.1072, 0.25, 0.0389], ["Se", "4c", 0.2122, 0.25, 0.6318], ["Cl", "4c", 0.4416, 0.25, 0.1828], ["O", "4c", 0.2514, 0.25, 0.817], ["O", "8d", 0.1425, 0.5745, 0.0693]], "relaxed_in": "r²SCAN", "starting_structure": "a calculated one from the Materials Project"}, "ground_state": {"method": "r²SCAN", "program": "dft", "energy_above_hull_meV_per_atom": 0, "band_gap_eV": 4.56, "magnetic_order": "antiferromagnetic", "kind_of_order_is_decided_in_this_method": false}, "notes_on_the_results": {"notes": ["With 2% less and more volume (steps of 0.02 in ln V), and the shape and atoms relaxed, in the same magnetic order, the pressure changes by +0.68 and −0.57 GPa, which is a bulk modulus of 31.2 GPa. Each 1% of volume changes a by 0.92%, b by 0.14% and c by −0.06%.", "The r²SCAN gap changes by +23 meV when squeezed and by −23 meV when stretched, so dE/d ln V is −1.14 eV and dE/dP is 36.4 meV per GPa.", "The least direct gap changes by +22 meV when squeezed and by −22 meV when stretched, so its dE/d ln V is −1.11 eV and its dE/dP is 35.5 meV per GPa.", "The integral of the spin density's size, which is 1.18 μB per atom, changes by −0.01% when squeezed and by +0.01% when stretched, so d ln m/d ln V is 0.01.", "The remaining notes are on the crystal's structure and ground state.", "The magnetic order is undecided, since the lowest states are too close to rank with confidence."]}, "run_times": {"this_property": ["r²SCAN relaxation in a fixed cell, 8 runs (24 atoms, 96 k-points, spin-polarised): from 39 s (3 steps) to 1.9 min (6 steps) on 16 vCPUs (AMD EPYC), summing to 10 min.", "r²SCAN single point with band energies, 3 runs (24 atoms, 96 k-points, bands at 32 k-points, spin-polarised): 31 to 48 s each on 16 vCPUs (AMD EPYC), summing to 1.9 min.", "Together these used 3.3 vCPU-hours."]}}